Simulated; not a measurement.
{"formula": "TiGe2", "space_group": "Fddd", "property": "dilute substitutional solute", "of": {"solute": "Sr"}, "method": {"name": "r²SCAN supercell, relaxed in a fixed cell and corrected for its strain", "program": "dft", "known_error": "In pure non-magnetic metals, plain r²SCAN missed 22 measured heats of solution by 0.13 eV on average and up to 0.5, 32 changes of volume by 0.6 Å³ and up to 3.8, with transition metals' the worst, and 18 bindings with a vacancy by 0.07 eV and up to 0.2, and all three heats at saturation were 0.3 to 0.7 eV too high; no compound was checked."}, "notes": ["One atom of Sr took the place of one of Ti or Ge in a supercell of 48 atoms that repeats every 10.0 Å, and the atoms were relaxed in the fixed cell. Each of two unlike sites was calculated.", "No site between the atoms was calculated. Each relaxation kept its starting symmetry, so a lower form with less would have been missed. Zero-point motion and the entropy of vibrations are left out.", "The remaining notes are on the crystal's structure and ground state.", "A real form can lie above another if it is made at high pressure or temperature. DFT can also misrank two forms, as r²SCAN puts rutile above anatase, and hcp Co above bcc."], "caution": "Some of these results are doubtful; see the notes after them.", "structure": {"origin_choice": 2, "cell": {"a": 5.031, "b": 8.618, "c": 8.755}, "sites": [["Ti", "8a", 0.125, 0.125, 0.125], ["Ge", "16f", 0.125, 0.4572, 0.125]], "relaxed_in": "r²SCAN", "starting_structure": "a calculated one from the Materials Project"}, "values": {"replaces": "Ti", "heat_of_solution_from_its_element_eV": 2.19, "chemical_potential_of_the_replaced_atom_for_that_heat_from_its_element_eV": -1.33, "heat_of_solution_at_saturation_eV": 3.9, "change_of_volume_Å3_per_solute_atom": 24.3}, "ground_state": {"method": "r²SCAN", "program": "dft", "energy_above_hull_meV_per_atom": 48, "magnetic_order": "none"}, "notes_on_the_results": {"notes": ["Its heat of solution on Ti is 2.19 eV, counted from fcc Sr (space group Fm-3m, ferromagnetic in r²SCAN, unlike the real metal; the moments lower it by about 8 meV per atom). That is for the growth of the host that favours the solute most, with a chemical potential, counted from the element at 0 K, of −1.33 eV for Ti, in equilibrium with elemental Ge. It would be 2.63 eV on Ge, in the growth that favours each. At saturation the heat on Ti is 3.90 eV, with chemical potentials, counted from the elements at 0 K, of −1.72 eV for Sr and −1.33 eV for Ti, in equilibrium with solid SrGe₂ from the Materials Project. The higher that is, the less dissolves. The host lies 48 meV per atom above its competing phases, which set the chemical potentials. Its own atoms' are on average that much higher, and one element's may be several times that, which would shift the heats.", "Relaxing moves the nearest atoms: 10 Ge by 0.13 Å outwards on average. By the cell's stress and the host's bulk modulus, each atom of Sr would swell the crystal by 24.3 Å³, or 153% of a mean atom's volume. For the fixed cell's strain, 0.20 eV has been taken off its energy there. For so large a misfit, larger cells changed the heats by up to 0.2 eV in our tests. No moment was put on the solute.", "The remaining notes are on the crystal's structure and ground state.", "Another structure of this formula, one built by analogy with a form of HfGe₂, in space group Cmcm, lies 10 meV per atom below the crystal."]}, "run_times": {"this_property": ["Choice of a supercell: 3 s on 16 vCPUs (AMD EPYC).", "r²SCAN single point, 3 runs (6 atoms, 12×12×12 k-mesh): 22 to 30 s each on 4 vCPUs (AMD EPYC), summing to 79 s.", "r²SCAN single point, 4 runs (48 atoms): from 52 s (3×3×3 k-mesh, spin-polarised) to 3.2 min (6×6×6 k-mesh) on 16 vCPUs (AMD EPYC), summing to 7.6 min.", "r²SCAN relaxation in a fixed cell, 4 runs (48 atoms, 3×3×3 k-mesh): from 40 s (4 steps) to 75 s (6 steps) on 16 vCPUs (AMD EPYC), summing to 3.4 min.", "Together these used 3.0 vCPU-hours.", "Its runs, timed or not, include those on the perfect crystal, but not any shared ones behind its elements' energies and its competing phases."]}}